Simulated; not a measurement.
{"formula": "Sr6Sn5N2", "space_group": "Pmmn", "property": "Mössbauer parameters", "of": {"nucleus": "119Sn"}, "method": {"name": "r²SCAN", "program": "dft", "known_error": "In our tests its isomer shifts missed 27 measured ones by 0.12 mm/s on average, and its splittings were typically a quarter off, and too large for tin(II)."}, "notes": ["The parameters are for atoms at rest. Velocities are for the γ ray of 23.87 keV. The splitting has the sign of eQVzz, for the excited level's tabulated quadrupole moment Q of −132 mb (Stone, IAEA, INDC(NDS)-0833, 2021). A site's number counts its element's sites in the structure's order.", "The isomer shift is against CaSnO₃ or SnO₂, from the density at the nucleus by a straight line that is fitted to the measured shifts of 27 sites. How well it ranks similar crystals hasn't been tested.", "Spin–orbit coupling is left out, which can move the gradients at and beside Sn. In our tests it moved some heavy elements' by next to nothing, and Bi's in Bi₂Se₃ by over half."], "values": {"sites": {"Sn1": {"isomer_shift_mm_per_s": 1.87, "quadrupole_splitting_mm_per_s": 1.27, "Vzz_1e21_V_per_m2": -14.7, "asymmetry": 0.53, "Vzz_axis": "along c"}, "Sn2": {"isomer_shift_mm_per_s": 2.01, "quadrupole_splitting_mm_per_s": 1.08, "Vzz_1e21_V_per_m2": -12.3, "asymmetry": 0.61, "Vzz_axis": "at 90° to its shortest bond (to Sn)"}, "Sn3": {"isomer_shift_mm_per_s": 1.96, "quadrupole_splitting_mm_per_s": 1.1, "Vzz_1e21_V_per_m2": -13.2, "asymmetry": 0.13, "Vzz_axis": "at 82° to its shortest bond (to Sn)"}}, "mean_isomer_shift_mm_per_s": 1.96}, "structure": {"origin_choice": 2, "cell": {"a": 4.288, "b": 18.9, "c": 9.549}, "sites": [["Sr", "2a", 0.25, 0.25, 0.2362], ["Sr", "2b", 0.25, 0.75, 0.1653], ["Sr", "4e", 0.25, 0.0679, 0.8813], ["Sr", "4e", 0.25, 0.612, 0.4485], ["Sn", "2a", 0.25, 0.25, 0.5733], ["Sn", "4e", 0.25, 0.053, 0.2756], ["Sn", "4e", 0.25, 0.6228, 0.8653], ["N", "4e", 0.25, 0.1642, 0.7134]], "relaxed_in": "r²SCAN", "starting_structure": "a guess, made by putting other elements into another crystal's structure, and relaxing or resizing it with learned potentials"}, "ground_state": {"method": "r²SCAN", "program": "dft", "energy_above_hull_meV_per_atom": 29, "magnetic_order": "none"}, "notes_on_the_results": {"notes": ["At Sn1, a coarser mesh of k-points changes the quadrupole splitting by 0.07 mm/s.", "By Löwdin's projections, Sn1's valence shell holds 1.22 s and 2.36 p electrons, of which the p orbital along the axis of Vzz holds 0.85 electrons, and the two across it 0.76 each on average; Sn2's valence shell holds 1.35 s and 2.93 p electrons, of which the p orbital along the axis of Vzz holds 1.14 electrons, and the two across it 0.89 each on average; Sn3's valence shell holds 1.32 s and 3.00 p electrons, of which the p orbital along the axis of Vzz holds 1.16 electrons, and the two across it 0.92 each on average. These counts move charge from anions to cations, so they compare only between sites with like neighbours, and to about 0.03 electron. In our tests such counts followed large changes of a gradient, but not always those of about 10%. In a few test crystals an s electron was worth about +3.6 mm/s of shift, and a p electron −0.4."]}, "run_times": {"this_property": ["r²SCAN single point with electric field gradients, 2 runs (26 atoms): 25 s (80 k-points) and 30 s (128 k-points) on 16 vCPUs (Intel Xeon).", "r²SCAN single point (26 atoms, 112 k-points): 61 s on 16 vCPUs (Intel Xeon).", "Together these used 31 vCPU-minutes."]}}